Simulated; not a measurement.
{"formula": "CsAg5Te3", "space_group": "P4_2/mnm", "property": "the band gap in the modified Becke–Johnson potential, a semilocal stand-in for a hybrid", "method": {"name": "the mBJ potential, starting from the crystal as relaxed in r²SCAN+rVV10", "program": "VASP 6.6.1", "run_in": "mBJ", "in_general": "Tran and Blaha's potential (2009) is made for gaps. It is self-consistent on the ground state's structure and magnetic order, without spin–orbit coupling. In our tests against measured gaps, it erred by 0.2 eV without bias for 29 common s–p semiconductors, where r²SCAN was 0.55 too low. mBJ averaged 0.7 too low for wide-gap insulators, 0.4 for empty d shells and 1.3 for copper(I). Open d shells can be far off. VASP gives the potential and its levels, and our own scripts find the band edges.", "caveats": ["The authors of mBJ fitted its two parameters to the measured band gaps of 23 solids, and this crystal may have been among them."]}, "values": {"band_gap_in_mBJ_in_eV": 0.43, "excess_of_the_least_direct_gap_over_the_band_gap_in_mBJ_in_eV": 0}, "structure": {"cell": {"a": 14.619, "c": 4.547}, "sites": [["Cs", "4f", 0.1114, 0.1114, 0], ["Ag", "4g", 0.1802, 0.8198, 0], ["Ag", "8i", 0.0143, 0.3977, 0], ["Ag", "8i", 0.211, 0.415, 0], ["Te", "4f", 0.3998, 0.3998, 0], ["Te", "8i", 0.1765, 0.6146, 0]], "relaxed_in": "r²SCAN+rVV10", "starting_structure": "a measured one from the Crystallography Open Database"}, "notes_on_the_results": {"notes": ["Band gap in mBJ, by VASP, on the structure that r²SCAN+rVV10 gave: 0.43 eV, direct, at Γ.", "The potential's strength c, which follows from the cell's mean of |∇ρ|/ρ, is 1.25. Becke and Johnson's own potential has c = 1.", "Band gap in r²SCAN+rVV10 itself, by our DFT code in the ground state: 0.17 eV, direct, at Γ."]}, "run_times": {"this_calculation": ["VASP, mBJ ground state and band-edge search (36 atoms, 20 k-points): 59 min on 16 vCPUs (Intel Xeon)."]}}